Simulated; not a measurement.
{"formula": "LiTaO3", "space_group": "P2_13", "property": "electric field gradients and quadrupole couplings", "method": {"name": "r²SCAN", "program": "dft", "known_error": "In our tests on 74 crystals, 83 quadrupole couplings of various elements lay typically 10% from the measured ones, and within 25% four times in five, though small ones can be far off."}, "notes": ["The gradients are for atoms at rest. Vzz is the tensor's principal value of largest size. A coupling is the size of eQVzz/h, for the isotope's tabulated quadrupole moment Q (Stone, IAEA, INDC(NDS)-0833, 2021).", "Spin–orbit coupling is left out, which can move the gradients at and beside Ta. In our tests it moved some heavy elements' by next to nothing, and Bi's in Bi₂Se₃ by over half.", "The remaining notes are on the crystal's structure and ground state.", "In a wide-gap oxide of Ti, V, Nb, Ta, Mo or W, the gap in r²SCAN is typically 0 to 15% below the measured edge of absorption, by our tests."], "values": {"sites": {"Li": {"Vzz_1e21_V_per_m2": 0.04, "asymmetry": 0.0, "Vzz_axis": "along ⟨111⟩", "isotope": "7Li", "quadrupole_coupling_size_MHz": 0.038, "highest_NQR_line_MHz": 0.019}, "Ta": {"Vzz_1e21_V_per_m2": -22.1, "asymmetry": 0.0, "isotope": "181Ta", "quadrupole_coupling_size_MHz": 1691, "highest_NQR_line_MHz": 362}, "O": {"Vzz_1e21_V_per_m2": -3.07, "asymmetry": 0.77, "isotope": "17O", "quadrupole_coupling_size_MHz": 1.9, "highest_NQR_line_MHz": 0.522}}}, "structure": {"cell": {"a": 5.975}, "sites": [["Li", "4a", 0.3757, 0.3757, 0.3757], ["Ta", "4a", 0.084, 0.084, 0.084], ["O", "12b", 0.0061, 0.2781, 0.3512]], "relaxed_in": "r²SCAN", "starting_structure": "a calculated one from the Alexandria database"}, "ground_state": {"method": "r²SCAN", "program": "dft", "energy_above_hull_meV_per_atom": 48, "magnetic_order": "none"}, "notes_on_the_results": {"notes": ["Among the atoms of Li, Vzz lies along 4 different directions.", "The remaining notes are on the crystal's structure and ground state.", "The crystal lies 48 meV per atom above another structure of this formula, a measured one (COD 2101846) in space group R3c."]}, "run_times": {"this_property": ["r²SCAN single point with electric field gradients (20 atoms, 250 k-points): 11 s on 4 vCPUs (AMD EPYC)."]}}